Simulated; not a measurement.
{"formula": "Cs3V5O14", "space_group": "P31m", "property": "relaxed structure and formation energy", "method": {"name": "r²SCAN", "program": "dft", "known_error": "On oxides and halides in our tests, it missed measured formation enthalpies by 0.07 eV per atom and volumes by 1% on average. Its competing phases and elements may have used any of our builds. Put on one zero, their energies agreed within 0.13 meV per atom in nine of ten, but about one magnetic run in fifty ended in another state."}, "notes": ["A learned potential took the relaxation's first steps, and DFT finished it. No distortion of lower symmetry was looked for, except any that an order of spins or orbitals brings, so the crystal may be unstable against one.", "The hull is built from a list of measured and predicted phases of these elements, in the same method. Most of those were relaxed by a learned potential and then loosely by DFT, which in a few left the potential's cell as it was.", "In our tests the cohesive energies of 22 transition metals missed by 0.4 eV per atom on average, and a compound carries its elements' errors in proportion.", "A label such as V1 counts that element's sites, in the structure's order.", "The formation energy is relative to bcc Cs, bcc V and O₂ molecules.", "Our list of phases has no other structure of this formula, so none was compared.", "In our tests on thirteen oxides of pentavalent V, the gap in r²SCAN was from 13% narrower than the measured one to 30% wider, and more often wider."], "values": {"formation_energy_eV_per_atom": -2.556, "energy_above_hull_meV_per_atom": 0, "cohesive_energy_eV_per_atom": 5.52, "band_gap_eV": 2.4, "gap_is_direct": false, "least_direct_gap_eV": 2.45, "density_g_per_cm3": 3.8, "volume_Å3_per_atom": 17.41, "magnetic_order": "none", "dimensions_of_bonding": 3, "is_polar": true, "nearest_neighbours_Å": {"V–O": 1.6, "Cs–O": 3.06}, "neighbours": {"Cs": "11 O at 3.06 to 3.77 Å [4 more O at 4.30 to 4.41 Å]", "V1": "4 O (1 at 1.62 and 3 at 1.74 Å) [VO₄ tetrahedron]", "V2": "5 O (1 at 1.60, 2 at 1.81 and 2 at 1.92 Å) [VO₅ square pyramid]", "O1 and O3": "1 V at 1.60 to 1.62 Å and 3 Cs at 3.06 to 3.42 Å", "O2": "2 V at 1.81 Å (145° apart) and 2 Cs at 3.21 and 3.77 Å", "O4": "2 V at 1.74 and 1.92 Å (138° apart) and 2 Cs at 3.17 and 3.31 Å"}, "shortest_distances_of_other_pairs_Å": {"V–V": 3.42, "Cs–V": 3.91}, "lowest_mixture_of_other_formulas": [{"formula": "CsV3O8", "space_group": "P2_1/m", "share_of_atoms": 0.545, "formation_energy_eV_per_atom": -2.54, "structure_is_from": "the Materials Project"}, {"formula": "CsVO3", "space_group": "Pbcm", "share_of_atoms": 0.455, "formation_energy_eV_per_atom": -2.556, "structure_is_from": "the Materials Project"}], "energy_above_that_mixture_meV_per_atom": -9}, "structure": {"cell": {"a": 8.666, "c": 5.889}, "sites": [["Cs", "3c", 0.3817, 0, 0], ["V", "2b", "1/3", "2/3", 0.4797], ["V", "3c", 0.7695, 0, 0.4974], ["O", "2b", "1/3", "2/3", 0.7556], ["O", "3c", 0.1667, 0, 0.4442], ["O", "3c", 0.7436, 0, 0.7663], ["O", "6d", 0.1691, 0.7087, 0.3783]], "relaxed_in": "r²SCAN", "before_relaxation": {"source": "a guess, made by putting other elements into another crystal's structure, and relaxing or resizing it with learned potentials", "space_group": "P31m", "cell": {"a": 8.694, "c": 5.961}, "sites": [["Cs", "3c", 0.3838, 0, 0], ["V", "2b", "1/3", "2/3", 0.4875], ["V", "3c", 0.7699, 0, 0.5031], ["O", "2b", "1/3", "2/3", 0.7639], ["O", "3c", 0.1673, 0, 0.4483], ["O", "3c", 0.7465, 0, 0.7723], ["O", "6d", 0.1689, 0.7084, 0.387]]}}, "notes_on_the_results": {"notes": ["Through its 4 O, V1 shares corners with 3 V (V–O–V 138°). Through its 5 O, V2 shares corners with 4 V (V–O–V 138 to 145°). That count leaves out Cs.", "The relaxed crystal is itself among the listed phases, one built by analogy with a form of Rb₃V₅O₁₄.", "No moments survive from a start with parallel spins.", "The band gap is indirect, from L to Γ. The least direct gap lies at Γ."]}, "run_times": {"relaxation_and_ground_state": ["The learned potential PET-OMat, first guess at the structure, which DFT may not use (22 atoms): 7 s on 4 vCPUs (AMD EPYC).", "r²SCAN single point (22 atoms, 36 k-points, spin-polarised): 18 s on 4 vCPUs (AMD EPYC).", "r²SCAN single point (22 atoms, 175 k-points): 12 s on 16 vCPUs (Intel Xeon).", "r²SCAN relaxation (22 atoms, 36 k-points, 9 steps): 11 s on 16 vCPUs (Intel Xeon).", "r²SCAN single point with band energies, 2 runs (22 atoms, 36 k-points): 13 s (bands at 30 k-points) and 17 s (bands at 45 k-points) on 16 vCPUs (Intel Xeon).", "Together these used 16 vCPU-minutes."]}}